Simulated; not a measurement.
{"formula": "Dy2O2(CN2)", "space_group": "P-3m1", "property": "phonon spectrum", "method": {"name": "harmonic phonons by finite displacements in r²SCAN", "program": "Our DFT code for the forces and phonopy 4.13 for the interpolation, with our own scripts for the force constants and sums", "known_error": "In our tests of r²SCAN on insulators without moments, the highest optical frequency at Γ, without any longitudinal shift, was typically 1.3% from the measured one (91 crystals) and the entropy at 298 K 1.2% (62), with nine in ten within about 6 and 4%, but one soft polar mode was 30% too low."}, "notes": ["The force constants are from frozen waves at 8 distinct wavevectors, on a superlattice that is at least 14 Å across.", "The LO–TO splitting is from Born charges and ε∞ found by perturbation theory in our DFT code with r²SCAN.", "The optical frequencies at Γ are without the shift of the longitudinal modes.", "The sums over the modes are given whether or not the crystal survives to each temperature, and leave out anharmonicity and thermal expansion.", "The sums also lack the part of the 4f electrons that are held in the core.", "An instability between the calculated wavevectors could be missed, as could a weak one to a uniform strain.", "The Debye temperature is that of a Debye spectrum with the same mean frequency, and can lie far from the usual one, which rests on the sound waves.", "The dispersion's lines are in the reciprocal axes of the conventional cell, and run from Γ up to the wave that doubles the primitive cell. A point with * is interpolated, which is least sure for the lowest branches, and can make a real mode imaginary. At ζ = 0 the longitudinal modes have their shift for that direction.", "Our tests of these vibrations against measurement had no crystal with a partly filled 4f shell in the core.", "The remaining notes are on the crystal's structure and ground state.", "Dy is calculated as trivalent, with its 4f electrons held in the core, so their moment and levels are left out. Its PAW file is pslibrary's, regenerated with an added f projector that was set by agreement with VASP.", "The gap in r²SCAN is usually too narrow, but the 4f levels that are left out, above all Pr's and Tb's, can really lie inside a wide gap, and make the real one narrower still."], "structure": {"cell": {"a": 3.705, "c": 8.156}, "sites": [["Dy", "2d", "1/3", "2/3", 0.3229], ["C", "1a", 0, 0, 0], ["O", "2d", "1/3", "2/3", 0.6026], ["N", "2c", 0, 0, 0.1504]], "relaxed_in": "r²SCAN", "starting_structure": "a calculated one from the Materials Project"}, "values": {"has_imaginary_modes": false, "highest_frequency_cm-1": 2230, "optical_frequencies_at_gamma_cm-1": [96, 96, 195, 196, 196, 216, 216, 258, 429, 429, 455, 486, 493, 493, 654, 654, 1328, 2134], "highest_longitudinal_frequency_at_gamma_cm-1": 2230, "frequencies_at_zone_boundary_cm-1": {"A": [15, 15, 94, 94, 103, 146, 196, 196, 216, 216, 333, 430, 430, 486, 492, 492, 565, 654, 654, 1328, 2230], "M": [95, 116, 126, 132, 188, 202, 207, 222, 235, 252, 258, 385, 387, 408, 496, 542, 587, 658, 671, 1325, 2054], "L": [95, 104, 129, 132, 191, 205, 209, 224, 236, 242, 266, 381, 384, 416, 496, 547, 581, 658, 672, 1325, 2054]}, "dispersion_cm-1": {"(ζ, 0, 0)": {"ζ = 0": [0, 0, 0, 96, 96, 195, 196, 216, 216, 251, 258, 429, 455, 486, 493, 493, 561, 654, 667, 1328, 2134], "ζ = 1/8*": [24, 35, 69, 102, 118, 188, 198, 219, 220, 249, 260, 424, 429, 473, 493, 516, 566, 654, 667, 1328, 2119], "ζ = 1/4": [64, 66, 116, 126, 155, 176, 202, 226, 229, 240, 259, 400, 407, 448, 495, 540, 574, 656, 669, 1327, 2089], "ζ = 3/8*": [87, 97, 127, 139, 181, 187, 205, 227, 232, 243, 258, 387, 390, 422, 497, 545, 582, 657, 670, 1326, 2063], "ζ = 1/2": [95, 116, 126, 132, 188, 202, 207, 222, 235, 252, 258, 385, 387, 408, 496, 542, 587, 658, 671, 1325, 2054]}, "(ζ, ζ, 0)": {"ζ = 0": [0, 0, 0, 96, 96, 195, 196, 216, 216, 251, 258, 429, 455, 486, 493, 493, 561, 654, 667, 1328, 2134], "ζ = 1/6*": [73, 82, 123, 138, 162, 174, 204, 229, 232, 237, 257, 393, 407, 437, 495, 551, 568, 657, 669, 1326, 2079], "ζ = 1/4": [103, 117, 127, 160, 183, 187, 207, 219, 242, 244, 258, 379, 386, 407, 507, 563, 565, 661, 669, 1325, 2054], "ζ = 1/3*": [117, 117, 134, 179, 187, 187, 210, 210, 248, 253, 253, 375, 385, 385, 515, 564, 564, 666, 666, 1325, 2046], "ζ = 1/2": [95, 116, 126, 132, 188, 202, 207, 222, 235, 252, 258, 385, 387, 408, 496, 542, 587, 658, 671, 1325, 2054]}, "(0, 0, ζ)": {"ζ = 0": [0, 0, 0, 96, 96, 195, 196, 196, 216, 216, 324, 429, 429, 486, 493, 493, 565, 654, 654, 1328, 2230], "ζ = 1/8*": [6, 6, 31, 95, 95, 190, 196, 196, 216, 216, 326, 429, 429, 486, 493, 493, 565, 654, 654, 1328, 2230], "ζ = 1/4*": [10, 10, 61, 95, 95, 176, 196, 196, 216, 216, 329, 430, 430, 486, 493, 493, 565, 654, 654, 1328, 2230], "ζ = 3/8*": [14, 14, 89, 94, 94, 158, 196, 196, 216, 216, 332, 430, 430, 486, 492, 492, 565, 654, 654, 1328, 2230], "ζ = 1/2": [15, 15, 94, 94, 103, 146, 196, 196, 216, 216, 333, 430, 430, 486, 492, 492, 565, 654, 654, 1328, 2230]}}, "density_of_states": {"bin_width_cm-1": 200, "percent_of_modes": [29, 30, 22, 10, 0, 0, 5, 0, 0, 0, 5, 0]}, "mean_frequency_cm-1": 453, "mean_frequency_by_element_cm-1": {"Dy": 146, "C": 856, "O": 453, "N": 558}, "debye_temperature_of_the_mean_frequency_K": 869, "widest_gap_cm-1": 718, "branch_groups": [{"branches": 11, "range_cm-1": [0, 333], "kinetic_energy_percent": {"Dy": 53, "N": 35}}, {"branches": 6, "range_cm-1": [373, 587], "kinetic_energy_percent": {"O": 92}}, {"branches": 2, "range_cm-1": [654, 672], "kinetic_energy_percent": {"C": 65, "N": 34}}, {"branches": 1, "range_cm-1": [1324, 1328], "kinetic_energy_percent": {"N": 100}}, {"branches": 1, "range_cm-1": [2046, 2230], "kinetic_energy_percent": {"C": 71, "N": 29}}], "zero_point_energy_meV_per_atom": 84.3, "vibrational_free_energy_meV_per_atom": {"50 K": 84, "100 K": 82, "200 K": 73, "298 K": 56, "600 K": -30, "1000 K": -196}, "vibrational_entropy_J_per_K_mol_atoms": {"50 K": 1.4, "100 K": 5.2, "200 K": 13.2, "298 K": 19.7, "600 K": 33.9, "1000 K": 45.5}, "isochoric_heat_capacity_J_per_K_mol_atoms": {"50 K": 3.1, "100 K": 8.3, "200 K": 14.8, "298 K": 18.1, "600 K": 21.9, "1000 K": 23.5}, "isochoric_specific_heat_at_298_K_J_per_g_K": 0.319, "mean_on_site_force_constant_N_per_m": {"Dy": 255, "C": 871, "O": 205, "N": 491}, "rms_displacement_along_one_axis_at_298_K_Å": {"Dy": 0.068, "C": 0.083, "O": 0.078, "N": 0.099}, "rms_displacement_along_one_axis_at_0_K_Å": {"Dy": 0.03, "C": 0.057, "O": 0.052, "N": 0.063}, "rms_displacement_by_axis_at_298_K_Å": {"Dy": {"c": 0.067, "perpendicular to c": 0.069}, "C": {"c": 0.073, "perpendicular to c": 0.088}, "O": {"c": 0.079, "perpendicular to c": 0.078}, "N": {"c": 0.074, "perpendicular to c": 0.109}}}, "ground_state": {"method": "r²SCAN", "program": "our DFT code", "energy_above_hull_meV_per_atom": 0, "magnetic_order_without_4f_moments": "none"}, "notes_on_the_results": {"notes": ["The zone's boundary is listed only where a wave doubles the cell. The softest mode there has 84% of its kinetic energy on Dy, and moves the atoms mostly perpendicular to c."]}, "run_times": {"this_property": ["Our DFT code, r²SCAN single point, 29 runs: from 11 s (7 atoms, 192 k-points) to 31 s (14 atoms, 96 k-points) on 4 vCPUs (AMD EPYC), summing to 11 min.", "Our DFT code, r²SCAN single point, 26 runs (28 atoms, 48 k-points): 11 to 19 s each on 16 vCPUs (AMD EPYC), summing to 6.8 min.", "Our DFT code, r²SCAN DFPT permittivity and Born charges with their ground state (7 atoms, 108 k-points, 144-point k-mesh for the field's response in a reduced basis, 400-point k-mesh for the sum of the electric susceptibility): 79 s on 4 vCPUs (AMD EPYC).", "phonopy, phonon spectrum and thermal properties from given force constants (7 atoms): 3 s on 4 vCPUs (AMD EPYC).", "phonopy, phonon density of states from given force constants (7 atoms): 2 s on 4 vCPUs (AMD EPYC).", "phonopy, phonon dispersion from given force constants (7 atoms): 2 s on 4 vCPUs (AMD EPYC).", "Together these used 2.6 vCPU-hours."]}}